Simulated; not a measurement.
{"material": "amorphous SiSnO₄ on Ge", "family": "amorphous insulators on silicon, germanium and other cubic channels", "design": {"channel": "Ge", "host": "Si", "guest": "Sn", "share": 0.5, "nitrogen": 0}, "what": "one periodic stack of amorphous SiSnO₄ and Ge(001), with two interfaces", "formula": "Sn23Ge88O108Si23", "method": "A stack is periodic, with two abrupt interfaces on Ge(001), and has no native oxide, interlayer, hydrogen or fixed charge. The insulator has just enough extra anions to take the electrons of the faces' cut bonds. The insulator was melted and quenched between the faces by the learned potential PET-MAD, with every mass set to 25 u, under restraints that keep the channel whole, its back bonds free of anions, the anions apart and the film unpolarised. Then r²SCAN relaxed it for up to about eight steps at one k-point, with the channel's inner planes held, and lined up the two sides by the potentials at their atoms. The insulator's edges are medians over 6 cells of the glass alone, which PET-MAD quenched and r²SCAN relaxed. They are from PBE0 with 1/ε∞ of exact exchange, in one snapshot of PET-MAD's zero-point and 300 K vibrations. The channel's edges are HSE06's at r²SCAN's lattice, with the valence edge raised as spin–orbit coupling raises r²SCAN's. The code is our DFT code, but for the channel's lattice and spin–orbit shift and the glass's ε∞, which are VASP's.", "check_against_measurements": {"summary": "This method failed its check, against internal photoemission from one group on 12 channels and photoemission from seven groups on silicon. Between channels, a change in the insulator's conduction edge over the channel's valence edge was 0.68 eV off (root mean square), where 0.5 was allowed and predicting no change gives 0.70. A change of insulator was 0.69 eV off for electrons, against 0.64, and 0.87 for holes, against 0.92. Without silica, both were about twice as far off as predicting no change. Against internal photoemission, the conduction edges of insulators other than silica lay 0.5 eV too low on silicon, on average, and 0.5 eV too high on germanium. Barriers for holes were 0.7 eV too high on average, and Al₂O₃'s and HfO₂'s on silicon 0.9 to 2.3 eV too high. Nine of the alloy channels weren't compared, SiGe among them. The channel's gap, which the barrier for electrons subtracts, is unchecked, as are the density, the permittivity and the bonds.", "properties": {}}, "caveats": ["The potential feels no long-range field, and it sets where the ions near the interface end up, and so the interface's dipole. Melting eight pairs again in r²SCAN moved their mean barriers by up to 0.7 eV, and the standard errors leave that out.", "A stack has a gap if r²SCAN gives it over 0.3 eV at its one k-point. The others are averaged in, and the mean is unsound if they are the majority.", "By our own rule, a cell is partly crystallised if its cations' strongest Bragg peak is over half a perfect crystal's. Glassy ones have 0.15 to 0.4 of it, and some lie between.", "The hybrid's gaps of these glasses can miss those of real films by about 2 eV either way. Silica's is 9.9 eV against a measured 8.9 (Afanas'ev and Stesmans, 2000)."], "this_stack": {"electron_barrier_ev": null, "hole_barrier_ev": null, "r2scan_gap_at_one_k_point_ev": 0.04}, "mean_of_all_stacks": {"electron_barrier_ev": null, "hole_barrier_ev": null, "percent_with_a_gap": 30.0}, "partly_crystallised": false, "strongest_bragg_peak_of_the_cations": 0.181, "mean_atom_of_the_channel_faces": {"bonds_to_insulator_anions": 2.188, "bonds_to_insulator_cations": 0.0, "bonds_along_the_face": 0.0, "share_with_under_four_bonds": 0.0}, "largest_force_left_ev_angstrom": 0.174, "quench_ps": 14.4, "structure_from_learned_potential": {"lattice_angstrom": [[11.361, 0.0, 0.0], [0.0, 11.361, 0.0], [0.0, 0.0, 33.053]], "sites_fractional": [["Ge", 0.0075, 0.0459, 0.4362], ["Ge", 0.2359, 0.2201, 0.432], ["Ge", 0.9762, 0.4923, 0.4336], ["Ge", 0.2476, 0.7754, 0.4258], ["Ge", 0.4796, 0.9612, 0.4372], ["Ge", 0.7692, 0.2804, 0.4282], ["Ge", 0.5208, 0.527, 0.4338], ["Ge", 0.7328, 0.7307, 0.4276], ["Ge", 0.1234, 0.374, 0.3926], ["Ge", 0.3865, 0.1213, 0.3911], ["Ge", 0.112, 0.8928, 0.3846], ["Ge", 0.3701, 0.6258, 0.3901], ["Ge", 0.6235, 0.3857, 0.3876], ["Ge", 0.8708, 0.1307, 0.3858], ["Ge", 0.6207, 0.8726, 0.3878], ["Ge", 0.8767, 0.6246, 0.3857], ["Ge", 0.0024, 0.2531, 0.3449], ["Ge", 0.2557, 0.003, 0.3446], ["Ge", 0.0019, 0.7515, 0.344], ["Ge", 0.2491, 0.4972, 0.347], ["Ge", 0.5033, 0.2514, 0.3464], ["Ge", 0.7472, 0.9988, 0.3452], ["Ge", 0.4959, 0.7471, 0.3447], ["Ge", 0.7502, 0.5016, 0.3434], ["Ge", 0.125, 0.125, 0.3008], ["Ge", 0.375, 0.375, 0.3008], ["Ge", 0.125, 0.625, 0.3008], ["Ge", 0.375, 0.875, 0.3008], ["Ge", 0.625, 0.125, 0.3008], ["Ge", 0.875, 0.375, 0.3008], ["Ge", 0.625, 0.625, 0.3008], ["Ge", 0.875, 0.875, 0.3008], ["Ge", 0.0, 0.0, 0.2578], ["Ge", 0.25, 0.25, 0.2578], ["Ge", 0.0, 0.5, 0.2578], ["Ge", 0.25, 0.75, 0.2578], ["Ge", 0.5, 0.0, 0.2578], ["Ge", 0.75, 0.25, 0.2578], ["Ge", 0.5, 0.5, 0.2578], ["Ge", 0.75, 0.75, 0.2578], ["Ge", 0.125, 0.375, 0.2148], ["Ge", 0.375, 0.125, 0.2148], ["Ge", 0.125, 0.875, 0.2148], ["Ge", 0.375, 0.625, 0.2148], ["Ge", 0.625, 0.375, 0.2148], ["Ge", 0.875, 0.125, 0.2148], ["Ge", 0.625, 0.875, 0.2148], ["Ge", 0.875, 0.625, 0.2148], ["Ge", 0.0, 0.25, 0.1719], ["Ge", 0.25, 0.0, 0.1719], ["Ge", 0.0, 0.75, 0.1719], ["Ge", 0.25, 0.5, 0.1719], ["Ge", 0.5, 0.25, 0.1719], ["Ge", 0.75, 0.0, 0.1719], ["Ge", 0.5, 0.75, 0.1719], ["Ge", 0.75, 0.5, 0.1719], ["Ge", 0.125, 0.125, 0.1289], ["Ge", 0.375, 0.375, 0.1289], ["Ge", 0.125, 0.625, 0.1289], ["Ge", 0.375, 0.875, 0.1289], ["Ge", 0.625, 0.125, 0.1289], ["Ge", 0.875, 0.375, 0.1289], ["Ge", 0.625, 0.625, 0.1289], ["Ge", 0.875, 0.875, 0.1289], ["Ge", 0.999, 0.0004, 0.0828], ["Ge", 0.2479, 0.2522, 0.0844], ["Ge", 0.9893, 0.507, 0.0874], ["Ge", 0.2537, 0.7467, 0.0858], ["Ge", 0.4971, 0.0028, 0.0873], ["Ge", 0.7555, 0.2481, 0.0843], ["Ge", 0.5007, 0.498, 0.0837], ["Ge", 0.7492, 0.7532, 0.0856], ["Ge", 0.1092, 0.3801, 0.0471], ["Ge", 0.3751, 0.1257, 0.0422], ["Ge", 0.1317, 0.8697, 0.0417], ["Ge", 0.3547, 0.6038, 0.0422], ["Ge", 0.6368, 0.3796, 0.0403], ["Ge", 0.8788, 0.1298, 0.0374], ["Ge", 0.5958, 0.8554, 0.0457], ["Ge", 0.8698, 0.6265, 0.0415], ["Ge", 0.0119, 0.2775, 0.9893], ["Ge", 0.2931, 0.9633, 0.0018], ["Ge", 0.0235, 0.7219, 0.0004], ["Ge", 0.1916, 0.4876, 0.99], ["Ge", 0.527, 0.2304, 0.0007], ["Ge", 0.7141, 0.0011, 0.0095], ["Ge", 0.469, 0.7185, 0.992], ["Ge", 0.7208, 0.5396, 0.993], ["Sn", 0.9376, 0.4427, 0.8235], ["Sn", 0.3208, 0.1106, 0.5863], ["Si", 0.9873, 0.9481, 0.8444], ["O", 0.7019, 0.8616, 0.782], ["O", 0.0758, 0.3964, 0.5439], ["Sn", 0.3512, 0.818, 0.7198], ["O", 0.7033, 0.4228, 0.5132], ["O", 0.5649, 0.6535, 0.6429], ["O", 0.5536, 0.8775, 0.9092], ["O", 0.0831, 0.6847, 0.6187], ["O", 0.0116, 0.0775, 0.5456], ["Si", 0.4458, 0.7854, 0.9013], ["Si", 0.1408, 0.6118, 0.4951], ["O", 0.3708, 0.2453, 0.7333], ["Si", 0.8358, 0.3047, 0.7494], ["Sn", 0.0163, 0.9206, 0.57], ["O", 0.1904, 0.7918, 0.6904], ["O", 0.7151, 0.6058, 0.7149], ["O", 0.8679, 0.534, 0.8687], ["O", 0.3352, 0.816, 0.7803], ["Sn", 0.469, 0.7667, 0.6135], ["O", 0.4254, 0.8816, 0.9983], ["O", 0.1153, 0.907, 0.8307], ["Si", 0.522, 0.5415, 0.872], ["O", 0.4315, 0.6519, 0.7222], ["Si", 0.3965, 0.3761, 0.9352], ["O", 0.44, 0.18, 0.6221], ["O", 0.8287, 0.2226, 0.5357], ["O", 0.1373, 0.6302, 0.9792], ["O", 0.2229, 0.5009, 0.4837], ["O", 0.7746, 0.3238, 0.8889], ["O", 0.0091, 0.5773, 0.4774], ["O", 0.8323, 0.331, 0.7976], ["O", 0.8576, 0.0839, 0.6733], ["O", 0.4364, 0.8591, 0.6652], ["Si", 0.9092, 0.086, 0.6286], ["O", 0.9463, 0.2203, 0.7395], ["Si", 0.5663, 0.084, 0.825], ["O", 0.444, 0.4715, 0.9041], ["Sn", 0.1319, 0.9651, 0.6803], ["O", 0.6084, 0.6403, 0.9795], ["O", 0.2039, 0.2236, 0.5692], ["O", 0.2838, 0.5751, 0.7971], ["Sn", 0.4474, 0.5762, 0.7801], ["O", 0.8704, 0.3858, 0.4482], ["Si", 0.6801, 0.0377, 0.5977], ["Sn", 0.2383, 0.3673, 0.5216], ["Sn", 0.903, 0.1999, 0.8932], ["O", 0.5181, 0.1127, 0.6958], ["Si", 0.1851, 0.7133, 0.5844], ["O", 0.3759, 0.3957, 0.5552], ["O", 0.1891, 0.4869, 0.8678], ["O", 0.2617, 0.0377, 0.6375], ["O", 0.657, 0.5304, 0.8863], ["O", 0.2837, 0.3463, 0.8164], ["O", 0.7139, 0.245, 0.7356], ["O", 0.745, 0.8903, 0.6924], ["O", 0.9058, 0.2448, 0.9531], ["O", 0.6116, 0.1027, 0.978], ["Sn", 0.5479, 0.2745, 0.7306], ["O", 0.2781, 0.2448, 0.4821], ["Si", 0.0852, 0.2167, 0.7317], ["Si", 0.7847, 0.9769, 0.7896], ["O", 0.784, 0.791, 0.4734], ["Si", 0.8549, 0.9738, 0.7049], ["O", 0.1507, 0.6412, 0.5435], ["Sn", 0.6268, 0.0292, 0.9193], ["Sn", 0.3158, 0.1977, 0.7901], ["O", 0.1733, 0.8554, 0.5752], ["O", 0.5143, 0.9479, 0.8153], ["O", 0.6225, 0.0229, 0.5539], ["O", 0.7357, 0.9204, 0.9626], ["Si", 0.1301, 0.0868, 0.9498], ["O", 0.5624, 0.3692, 0.673], ["O", 0.8243, 0.0104, 0.5969], ["O", 0.5361, 0.9528, 0.487], ["Sn", 0.0678, 0.3115, 0.5943], ["O", 0.7973, 0.0581, 0.9078], ["Si", 0.2124, 0.47, 0.8192], ["O", 0.5254, 0.4526, 0.7434], ["O", 0.9302, 0.7603, 0.9607], ["O", 0.9511, 0.6341, 0.7081], ["O", 0.3085, 0.2851, 0.914], ["O", 0.8193, 0.033, 0.7473], ["Si", 0.5588, 0.8482, 0.7827], ["Sn", 0.7705, 0.6939, 0.828], ["O", 0.333, 0.4492, 0.972], ["O", 0.793, 0.4912, 0.9481], ["O", 0.0233, 0.9911, 0.6267], ["O", 0.822, 0.0038, 0.5063], ["O", 0.0978, 0.3963, 0.9552], ["O", 0.502, 0.8214, 0.5577], ["Sn", 0.8923, 0.9097, 0.9335], ["O", 0.9282, 0.8154, 0.535], ["Si", 0.8432, 0.5665, 0.7316], ["Si", 0.7089, 0.2806, 0.5167], ["O", 0.3185, 0.0777, 0.8316], ["O", 0.5551, 0.7106, 0.7938], ["Sn", 0.1525, 0.3401, 0.8983], ["O", 0.708, 0.0703, 0.8154], ["Si", 0.5114, 0.9504, 0.5352], ["O", 0.5553, 0.114, 0.8728], ["O", 0.085, 0.414, 0.6414], ["O", 0.9655, 0.1581, 0.473], ["Sn", 0.5353, 0.4355, 0.5341], ["Sn", 0.5698, 0.2985, 0.6143], ["O", 0.9817, 0.9097, 0.7052], ["Si", 0.1842, 0.3951, 0.6772], ["O", 0.8594, 0.4264, 0.7248], ["O", 0.511, 0.4902, 0.8271], ["O", 0.0208, 0.9985, 0.9574], ["O", 0.2215, 0.5315, 0.6866], ["O", 0.0849, 0.4698, 0.7961], ["O", 0.4688, 0.4748, 0.48], ["O", 0.6819, 0.166, 0.619], ["O", 0.9406, 0.8591, 0.8801], ["O", 0.0043, 0.3265, 0.8656], ["O", 0.3615, 0.8648, 0.4453], ["Sn", 0.3385, 0.147, 0.681], ["Sn", 0.2853, 0.9105, 0.8276], ["O", 0.504, 0.2986, 0.9537], ["O", 0.897, 0.9106, 0.808], ["Sn", 0.585, 0.9511, 0.6841], ["O", 0.335, 0.8459, 0.8791], ["O", 0.1287, 0.3477, 0.7191], ["O", 0.6272, 0.6335, 0.4482], ["O", 0.5902, 0.2586, 0.5454], ["O", 0.5833, 0.4568, 0.5925], ["O", 0.5083, 0.1807, 0.793], ["O", 0.9426, 0.2157, 0.6154], ["O", 0.4933, 0.6807, 0.8721], ["O", 0.6968, 0.221, 0.4714], ["O", 0.1587, 0.0825, 0.4343], ["O", 0.9634, 0.0855, 0.8521], ["O", 0.4076, 0.721, 0.9431], ["O", 0.9869, 0.9106, 0.4633], ["O", 0.1545, 0.1644, 0.7698], ["O", 0.2816, 0.3051, 0.6596], ["Si", 0.8781, 0.8771, 0.4936], ["Si", 0.7746, 0.4622, 0.8999], ["Sn", 0.0954, 0.6454, 0.6766], ["O", 0.1177, 0.1388, 0.6911], ["O", 0.6085, 0.94, 0.6244], ["O", 0.2859, 0.9911, 0.7138], ["O", 0.1863, 0.7284, 0.4718], ["O", 0.8521, 0.5862, 0.7824], ["O", 0.3158, 0.6906, 0.602], ["O", 0.5172, 0.8866, 0.7371], ["Si", 0.9055, 0.1181, 0.5151], ["O", 0.387, 0.0197, 0.5434], ["Sn", 0.5638, 0.5501, 0.6909], ["O", 0.1017, 0.1669, 0.9102], ["O", 0.2532, 0.0133, 0.9522], ["O", 0.1324, 0.1742, 0.9892]]}, "structure_after_r2scan": {"lattice_angstrom": [[11.361, 0.0, 0.0], [0.0, 11.361, 0.0], [0.0, 0.0, 33.053]], "sites_fractional": [["Ge", 0.9938, 0.0551, 0.4352], ["Ge", 0.2305, 0.2127, 0.4281], ["Ge", 0.9761, 0.4881, 0.4331], ["Ge", 0.2531, 0.7685, 0.4283], ["Ge", 0.4803, 0.9568, 0.4371], ["Ge", 0.7685, 0.2795, 0.4257], ["Ge", 0.52, 0.522, 0.4328], ["Ge", 0.729, 0.725, 0.4273], ["Ge", 0.123, 0.3731, 0.3924], ["Ge", 0.3896, 0.1189, 0.3916], ["Ge", 0.1298, 0.8733, 0.3813], ["Ge", 0.3712, 0.6227, 0.3892], ["Ge", 0.622, 0.3841, 0.3861], ["Ge", 0.8671, 0.1302, 0.3826], ["Ge", 0.6194, 0.8687, 0.3884], ["Ge", 0.8753, 0.6218, 0.3868], ["Ge", 0.0029, 0.2541, 0.3442], ["Ge", 0.2583, 0.0042, 0.3443], ["Ge", 0.9967, 0.7491, 0.3437], ["Ge", 0.2469, 0.4966, 0.3462], ["Ge", 0.5016, 0.2494, 0.3453], ["Ge", 0.743, 0.9951, 0.3443], ["Ge", 0.4952, 0.7465, 0.3443], ["Ge", 0.7504, 0.5015, 0.3429], ["Ge", 0.125, 0.125, 0.3008], ["Ge", 0.375, 0.375, 0.3008], ["Ge", 0.125, 0.625, 0.3008], ["Ge", 0.375, 0.875, 0.3008], ["Ge", 0.625, 0.125, 0.3008], ["Ge", 0.875, 0.375, 0.3008], ["Ge", 0.625, 0.625, 0.3008], ["Ge", 0.875, 0.875, 0.3008], ["Ge", 0.0, 0.0, 0.2578], ["Ge", 0.25, 0.25, 0.2578], ["Ge", 0.0, 0.5, 0.2578], ["Ge", 0.25, 0.75, 0.2578], ["Ge", 0.5, 0.0, 0.2578], ["Ge", 0.75, 0.25, 0.2578], ["Ge", 0.5, 0.5, 0.2578], ["Ge", 0.75, 0.75, 0.2578], ["Ge", 0.125, 0.375, 0.2148], ["Ge", 0.375, 0.125, 0.2148], ["Ge", 0.125, 0.875, 0.2148], ["Ge", 0.375, 0.625, 0.2148], ["Ge", 0.625, 0.375, 0.2148], ["Ge", 0.875, 0.125, 0.2148], ["Ge", 0.625, 0.875, 0.2148], ["Ge", 0.875, 0.625, 0.2148], ["Ge", 0.0, 0.25, 0.1719], ["Ge", 0.25, 0.0, 0.1719], ["Ge", 0.0, 0.75, 0.1719], ["Ge", 0.25, 0.5, 0.1719], ["Ge", 0.5, 0.25, 0.1719], ["Ge", 0.75, 0.0, 0.1719], ["Ge", 0.5, 0.75, 0.1719], ["Ge", 0.75, 0.5, 0.1719], ["Ge", 0.125, 0.125, 0.1289], ["Ge", 0.375, 0.375, 0.1289], ["Ge", 0.125, 0.625, 0.1289], ["Ge", 0.375, 0.875, 0.1289], ["Ge", 0.625, 0.125, 0.1289], ["Ge", 0.875, 0.375, 0.1289], ["Ge", 0.625, 0.625, 0.1289], ["Ge", 0.875, 0.875, 0.1289], ["Ge", 0.0012, 0.9974, 0.0852], ["Ge", 0.246, 0.2561, 0.0844], ["Ge", 0.9928, 0.5046, 0.0861], ["Ge", 0.2525, 0.7481, 0.0858], ["Ge", 0.4983, 0.0009, 0.0875], ["Ge", 0.7508, 0.2514, 0.0852], ["Ge", 0.5014, 0.498, 0.084], ["Ge", 0.7515, 0.7506, 0.0855], ["Ge", 0.1114, 0.3815, 0.0427], ["Ge", 0.3749, 0.1269, 0.0441], ["Ge", 0.1312, 0.8752, 0.0421], ["Ge", 0.3599, 0.6085, 0.043], ["Ge", 0.6356, 0.3804, 0.0385], ["Ge", 0.8674, 0.1161, 0.0434], ["Ge", 0.598, 0.8518, 0.0464], ["Ge", 0.8731, 0.6265, 0.0401], ["Ge", 0.992, 0.2416, 0.0024], ["Ge", 0.29, 0.9725, 0.0029], ["Ge", 0.0278, 0.7282, 0.0013], ["Ge", 0.1854, 0.4892, 0.984], ["Ge", 0.5247, 0.2267, 0.0023], ["Ge", 0.7135, 0.9944, 0.0095], ["Ge", 0.4744, 0.7278, 0.9952], ["Ge", 0.7228, 0.5398, 0.9919], ["Sn", 0.9449, 0.4319, 0.821], ["Sn", 0.3251, 0.0963, 0.5854], ["Si", 0.9942, 0.9453, 0.8462], ["O", 0.7178, 0.8586, 0.7848], ["O", 0.0714, 0.3761, 0.5396], ["Sn", 0.3585, 0.8156, 0.7206], ["O", 0.6967, 0.4138, 0.5106], ["O", 0.5672, 0.6382, 0.6423], ["O", 0.5511, 0.8978, 0.9119], ["O", 0.0859, 0.6877, 0.6188], ["O", 0.0091, 0.0755, 0.5454], ["Si", 0.4639, 0.7879, 0.9038], ["Si", 0.1388, 0.6042, 0.4953], ["O", 0.3729, 0.2403, 0.7327], ["Si", 0.8384, 0.2998, 0.7477], ["Sn", 0.0207, 0.9161, 0.5679], ["O", 0.1973, 0.7872, 0.6903], ["O", 0.7228, 0.6045, 0.7164], ["O", 0.8852, 0.529, 0.8679], ["O", 0.3275, 0.8039, 0.7798], ["Sn", 0.4732, 0.7558, 0.6139], ["O", 0.4163, 0.8852, 0.0004], ["O", 0.1204, 0.8866, 0.8378], ["Si", 0.5358, 0.5463, 0.8752], ["O", 0.4402, 0.6505, 0.7223], ["Si", 0.4068, 0.3842, 0.9354], ["O", 0.4424, 0.17, 0.6214], ["O", 0.8202, 0.2153, 0.5349], ["O", 0.1537, 0.6422, 0.9871], ["O", 0.2197, 0.4938, 0.4821], ["O", 0.7936, 0.3178, 0.8891], ["O", 0.0073, 0.5725, 0.4774], ["O", 0.834, 0.3237, 0.796], ["O", 0.8572, 0.0737, 0.6712], ["O", 0.4457, 0.8501, 0.6661], ["Si", 0.9102, 0.078, 0.6269], ["O", 0.9473, 0.2141, 0.7368], ["Si", 0.5762, 0.0847, 0.824], ["O", 0.4952, 0.4792, 0.9156], ["Sn", 0.1372, 0.9591, 0.6794], ["O", 0.6127, 0.6441, 0.9826], ["O", 0.2078, 0.2086, 0.568], ["O", 0.277, 0.5546, 0.7806], ["Sn", 0.4459, 0.5796, 0.781], ["O", 0.8694, 0.3817, 0.4469], ["Si", 0.6805, 0.0381, 0.5965], ["Sn", 0.2345, 0.3547, 0.5176], ["Sn", 0.9264, 0.2009, 0.899], ["O", 0.5235, 0.1098, 0.6957], ["Si", 0.1871, 0.7081, 0.5834], ["O", 0.3675, 0.3879, 0.5524], ["O", 0.1802, 0.5007, 0.8552], ["O", 0.2662, 0.0273, 0.6372], ["O", 0.6737, 0.5084, 0.8687], ["O", 0.2823, 0.3386, 0.8139], ["O", 0.7158, 0.2421, 0.7337], ["O", 0.7488, 0.8768, 0.6899], ["O", 0.9153, 0.2578, 0.9569], ["O", 0.6165, 0.1034, 0.9793], ["Sn", 0.5494, 0.2718, 0.7333], ["O", 0.2665, 0.2278, 0.4794], ["Si", 0.0861, 0.2126, 0.7285], ["Si", 0.7949, 0.9796, 0.7883], ["O", 0.7851, 0.784, 0.4728], ["Si", 0.8565, 0.9632, 0.7026], ["O", 0.1498, 0.6301, 0.5441], ["Sn", 0.6337, 0.0443, 0.9196], ["Sn", 0.3143, 0.189, 0.7888], ["O", 0.1774, 0.8494, 0.5719], ["O", 0.526, 0.948, 0.815], ["O", 0.6243, 0.017, 0.5528], ["O", 0.7434, 0.9208, 0.9623], ["Si", 0.137, 0.0988, 0.95], ["O", 0.5635, 0.3674, 0.6751], ["O", 0.8235, 0.0066, 0.5951], ["O", 0.5415, 0.9381, 0.4864], ["Sn", 0.0691, 0.2951, 0.5907], ["O", 0.8037, 0.0661, 0.9084], ["Si", 0.209, 0.4611, 0.809], ["O", 0.5339, 0.4512, 0.7476], ["O", 0.9511, 0.7665, 0.9574], ["O", 0.9577, 0.629, 0.7083], ["O", 0.3261, 0.325, 0.9017], ["O", 0.8121, 0.0262, 0.7433], ["Si", 0.5757, 0.8467, 0.784], ["Sn", 0.7874, 0.6776, 0.8349], ["O", 0.3342, 0.4498, 0.9715], ["O", 0.7769, 0.5032, 0.9424], ["O", 0.0246, 0.9834, 0.6248], ["O", 0.8246, 0.9984, 0.5041], ["O", 0.1025, 0.4431, 0.9423], ["O", 0.5097, 0.8129, 0.5585], ["Sn", 0.8964, 0.912, 0.9317], ["O", 0.94, 0.8132, 0.5303], ["Si", 0.8508, 0.5617, 0.7327], ["Si", 0.7024, 0.2712, 0.5134], ["O", 0.3189, 0.0655, 0.8288], ["O", 0.5561, 0.7111, 0.7953], ["Sn", 0.1619, 0.3652, 0.8934], ["O", 0.717, 0.0738, 0.8133], ["Si", 0.5159, 0.9399, 0.5346], ["O", 0.564, 0.1201, 0.8711], ["O", 0.0945, 0.4028, 0.6355], ["O", 0.9658, 0.1599, 0.4741], ["Sn", 0.5285, 0.4208, 0.5319], ["Sn", 0.5659, 0.2958, 0.6177], ["O", 0.9855, 0.9034, 0.7036], ["Si", 0.1891, 0.3884, 0.6728], ["O", 0.8624, 0.4221, 0.7236], ["O", 0.4653, 0.5096, 0.8353], ["O", 0.0208, 0.0165, 0.9497], ["O", 0.2249, 0.5256, 0.6817], ["O", 0.0816, 0.4443, 0.7867], ["O", 0.4639, 0.4637, 0.4777], ["O", 0.6844, 0.1695, 0.6156], ["O", 0.9197, 0.8562, 0.8763], ["O", 0.0156, 0.3208, 0.8625], ["O", 0.3538, 0.8722, 0.4467], ["Sn", 0.3445, 0.1411, 0.6804], ["Sn", 0.2882, 0.8976, 0.8283], ["O", 0.4866, 0.2778, 0.954], ["O", 0.9209, 0.9401, 0.804], ["Sn", 0.5913, 0.9482, 0.6846], ["O", 0.3536, 0.8207, 0.8751], ["O", 0.1287, 0.3418, 0.7139], ["O", 0.6233, 0.6289, 0.4485], ["O", 0.58, 0.2466, 0.5389], ["O", 0.576, 0.4451, 0.5901], ["O", 0.5119, 0.1785, 0.7922], ["O", 0.9418, 0.2096, 0.6151], ["O", 0.5434, 0.6873, 0.8812], ["O", 0.6996, 0.212, 0.4679], ["O", 0.1436, 0.0792, 0.4259], ["O", 0.9915, 0.0777, 0.862], ["O", 0.4175, 0.7271, 0.945], ["O", 0.9803, 0.9106, 0.4564], ["O", 0.1547, 0.16, 0.7668], ["O", 0.292, 0.2997, 0.6585], ["Si", 0.8807, 0.8728, 0.4901], ["Si", 0.783, 0.4564, 0.8963], ["Sn", 0.1007, 0.6432, 0.6764], ["O", 0.1199, 0.1321, 0.6886], ["O", 0.6097, 0.9454, 0.6248], ["O", 0.2914, 0.9874, 0.7138], ["O", 0.1858, 0.723, 0.4733], ["O", 0.8625, 0.5772, 0.7833], ["O", 0.318, 0.6854, 0.601], ["O", 0.5272, 0.8835, 0.7387], ["Si", 0.9022, 0.1149, 0.515], ["O", 0.3901, 0.0073, 0.5418], ["Sn", 0.5707, 0.5483, 0.6937], ["O", 0.1205, 0.1944, 0.9142], ["O", 0.2569, 0.0214, 0.9522], ["O", 0.1306, 0.167, 0.9934]]}, "definitions": "The barrier for holes is the channel's valence edge less the insulator's, and that for electrons is the insulator's conduction edge less the channel's. By our own rule, the glass's valence edge passes over one filled level for every 20 anions, which in oxides usually puts it 0.2 to 0.7 eV under the highest, and with nitrogen can put it further. Its conduction edge passes over up to as many empty levels that are spread over fewer than ten atoms.", "notes_on_the_results": {"why_null": "Most of this design's stacks have no gap, so charge can cross their interfaces and pin the line-up. The mean barriers are left null, as are those of each stack with no gap."}, "run_times": ["r²SCAN and HSE06 on the channel's crystal in our DFT code (8 atoms): 44 s on 16 vCPUs (Intel Xeon).", "melt, quench and vibrations of the glass with PET-MAD, 6 runs (114 atoms): 2,376 to 2,597 s each on 4 vCPUs (AMD EPYC).", "r²SCAN relaxation of the glass in our DFT code, 6 runs (114 atoms): 171 to 1,532 s each on 16 vCPUs (AMD EPYC, Intel Xeon).", "levels of the glass in our DFT code, once with HSE06 and twice with dielectric-dependent PBE0, 6 runs (114 atoms): 334 to 746 s each on 16 vCPUs (AMD EPYC, Intel Xeon).", "melt and quench of the insulator on the channel with PET-MAD, 10 runs (242 atoms): 698 to 1,727 s each on 16 vCPUs (AMD EPYC, Intel Xeon).", "r²SCAN relaxation of the stack in our DFT code, 10 runs (242 atoms): 333 to 1,221 s each on 16 vCPUs (AMD EPYC, Intel Xeon)."]}